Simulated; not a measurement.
{"material": "Rh(001) on BaO-ended BaTiO₃(001) (cubic perovskite structure)", "family": "metal films on oxides and halides", "design": {"metal": "Rh(001)", "substrate": "BaTiO3(001):BaO"}, "interface": "Rh(001) on BaO-ended BaTiO₃(001) (cubic perovskite structure)", "metal_structure": "fcc", "model": "A clean film on a clean face, at 0 K. It is strained to a common cell with at least six of its atoms to a layer, and never to a smaller one or a multiple of that, even where the two lattices match, so it usually meets the face at many different sites. The work of adhesion is the work to part them, or twice the metal's surface energy if that is less. The contact angle follows from it by the Young–Dupré equation.", "method": "r²SCAN+rVV10 with PAW at 450 eV, in the DFT code. The learned potential PET-MAD searched for the face's reconstruction and the film's placing, and DFT relaxed the lowest that it found, with the ceramic's lower half held and the film's outer layers rigid. There is no dipole correction. Each material's crystal and surface energy, and an insulator's band edges, were calculated once beforehand, and aren't among this design's timed runs.", "check_against_measurements": {"summary": "The work of adhesion was compared with published wetting, mostly read at second hand (Harding 1970, Ogino 1973, Li 1992, Gladkikh 2015, and others). Nearly all is of liquid drops, whose works were divided by 0.78, the median ratio of the liquids' measured tensions to the calculated surface energies. On 46 pairs, changes were 0.73 J/m² off, against 0.84 for predicting none, but changes of substrate alone were no better than predicting none, and Fe, Co and Ni on silica came out about 1 J/m² too low. So the least change is supported only for a change of metal. A single contact angle, fitted to all pairs, does better, at 0.60. Pairs that reacted in the laboratory were left out, though some are allowed here, such as Ti on MgO. The angle was not scored, and the height and the barrier are unchecked. Three pairs that were found later, on Y₂O₃ and BaTiO₃, were missed by 0.4 to 0.6 J/m², and leave those figures nearly as they are. Only 16 of the listed crystals were compared, so the rest are unchecked, as are films of Sb, Bi and compounds.", "properties": {"work of adhesion": {"bar": "missed, with an error in a change of 0.73 J/m² where at most 0.45 was allowed, and 73% of signs right where 80% were needed", "least_change_taken_as_resolved": "0.8 J/m²"}}, "failed": {"a work of adhesion's change between two substrates": "an error in a change of 0.68 J/m², against a bar of 0.45 and 0.60 for predicting no change"}}, "warnings": ["There is no Hubbard U, and no spin unless the metal is a magnet, so electrons that pass to the oxide's cations are poorly described."], "caution": "Some of these results are doubtful; see the notes after them.", "work_of_adhesion_J_per_m2": 1.01, "work_to_part_J_per_m2": 1.01, "work_to_part_before_sides_relax_J_per_m2": 1.49, "work_to_part_by_PET_MAD_J_per_m2": 0.67, "given_back_as_sides_relax_J_per_m2": {"film": 0.12, "ceramic": 0.36}, "contact_angle_degrees": 132, "metal_surface_energy_J_per_m2": 3.08, "ceramic_surface_energy_mean_of_both_faces_J_per_m2": 1.28, "first_layer_above_highest_ceramic_atom_angstrom": 2.31, "first_layer_to_nearest_ceramic_atom": {"Rh–Ba": {"least_angstrom": 3.24, "mean_angstrom": 3.52, "film_atoms": 9, "film_atoms_near_the_least": 4, "near_means_within_angstrom": 0.35}, "Rh–O": {"least_angstrom": 1.91, "mean_angstrom": 3.42, "film_atoms": 9, "film_atoms_near_the_least": 1, "near_means_within_angstrom": 0.35}, "Rh–Ti": {"least_angstrom": 4.87, "mean_angstrom": 5.26, "film_atoms": 9, "film_atoms_near_the_least": 3, "near_means_within_angstrom": 0.35}}, "in_the_top_angstrom_of_a_cell_of_the_bare_face": "1 O and 1 Ba", "area_angstrom2": 63.4, "film_principal_strains": [-0.0089, -0.0089], "angle_as_laid_between_film_shortest_in_plane_bond_and_face_shortest_repeat_degrees": 0.0, "k_mesh": [3, 3, 1], "electron_barrier_with_HSE06_edges_eV": 1.46, "ceramic_HSE06_gap_on_its_mesh_eV": 3.25, "barrier_range_over_the_middle_atoms_eV": 1.28, "barrier_definition": "The bulk's HSE06 conduction edge, lined up on the electrostatic potential at the slab's middle atoms, less the slab's r²SCAN+rVV10 Fermi level. The range is the span of those atoms' line-ups. That span is between single sites of a thin, relaxed slab, and isn't the mean's error. In 173 test designs the innermost atoms alone moved the mean by at most about 0.25 eV.", "bulk_HSE06_and_r2SCAN_edges_seconds_on_16_CPUs": 14, "structure_relaxed_by_PET_MAD": {"cell_angstrom": [[7.965, 0.0, 0.0], [0.0, 7.965, 0.0], [0.0, 0.0, 29.812]], "elements": ["Ba", "Ba", "Ba", "Ba", "O", "O", "O", "O", "Ti", "Ti", "Ti", "Ti", "O", "O", "O", "O", "O", "O", "O", "O", "Ba", "Ba", "Ba", "Ba", "O", "O", "O", "O", "Ti", "Ti", "Ti", "Ti", "O", "O", "O", "O", "O", "O", "O", "O", "Ba", "Ba", "Ba", "Ba", "O", "O", "O", "O", "Ti", "Ti", "Ti", "Ti", "O", "O", "O", "O", "O", "O", "O", "O", "Rh", "Rh", "Rh", "Rh", "Rh", "Rh", "Rh", "Rh", "Rh", "Rh", "Rh", "Rh", "Rh", "Rh", "Rh", "Rh", "Rh", "Rh", "Rh", "Rh", "Rh", "Rh", "Rh", "Rh", "Rh", "Rh", "Rh", "Rh", "Rh", "Rh", "Rh", "Rh", "Rh", "Rh", "Rh", "Rh"], "positions_angstrom": [[-0.02, 7.935, 15.624], [-0.024, 3.987, 15.627], [3.996, 7.932, 15.599], [3.994, 3.99, 15.602], [2.0, 5.989, 15.456], [2.001, 2.005, 15.461], [5.963, 6.016, 16.27], [5.987, 2.002, 15.457], [1.953, 5.942, 13.654], [1.962, 1.955, 13.667], [5.955, 5.952, 13.361], [5.953, 1.951, 13.655], [7.925, 5.99, 13.636], [7.976, 2.003, 13.543], [4.064, 5.991, 13.633], [4.016, 2.003, 13.543], [2.001, 0.015, 13.543], [2.001, 4.019, 13.545], [5.991, -0.035, 13.631], [5.991, 4.068, 13.641], [0.038, 0.036, 11.521], [0.038, 3.935, 11.521], [3.938, 0.036, 11.521], [3.939, 3.936, 11.522], [1.992, 5.979, 11.462], [1.995, 1.996, 11.442], [5.974, 5.973, 11.539], [5.979, 1.995, 11.462], [1.991, 5.974, 9.522], [1.991, 1.991, 9.522], [5.974, 5.974, 9.522], [5.974, 1.991, 9.522], [0.0, 5.974, 9.522], [0.0, 1.991, 9.522], [3.982, 5.974, 9.522], [3.982, 1.991, 9.522], [1.991, 0.0, 9.522], [1.991, 3.982, 9.522], [5.974, 0.0, 9.522], [5.974, 3.982, 9.522], [0.009, 0.009, 7.445], [0.009, 3.991, 7.445], [3.992, 0.009, 7.445], [3.992, 3.991, 7.445], [1.979, 5.961, 7.501], [1.979, 1.978, 7.501], [5.961, 5.961, 7.501], [5.961, 1.978, 7.501], [2.067, 6.048, 5.63], [2.067, 2.065, 5.63], [6.05, 6.048, 5.63], [6.05, 2.065, 5.63], [7.863, 5.91, 5.5], [7.863, 1.928, 5.5], [3.881, 5.91, 5.5], [3.881, 1.928, 5.5], [1.928, 7.863, 5.5], [1.928, 3.88, 5.5], [5.911, 7.863, 5.5], [5.911, 3.88, 5.5], [8.528, 11.422, 18.717], [8.525, 8.794, 18.698], [8.546, 14.085, 18.662], [5.862, 11.402, 18.661], [5.863, 8.77, 18.646], [5.908, 14.039, 18.22], [11.155, 11.424, 18.698], [11.16, 8.789, 18.678], [11.179, 14.084, 18.647], [9.849, 12.769, 20.527], [9.846, 10.1, 20.545], [9.849, 7.442, 20.516], [7.166, 12.779, 20.474], [7.177, 10.098, 20.525], [7.17, 7.427, 20.467], [4.555, 12.776, 20.468], [4.539, 10.098, 20.518], [4.553, 7.43, 20.462], [8.516, 11.429, 22.418], [8.516, 8.774, 22.418], [8.516, 14.084, 22.418], [5.862, 11.429, 22.418], [5.862, 8.774, 22.418], [5.862, 14.084, 22.418], [11.171, 11.429, 22.418], [11.171, 8.774, 22.418], [11.171, 14.084, 22.418], [9.844, 12.757, 24.312], [9.844, 10.102, 24.312], [9.844, 7.447, 24.312], [7.189, 12.757, 24.312], [7.189, 10.102, 24.312], [7.189, 7.447, 24.312], [4.534, 12.757, 24.312], [4.534, 10.102, 24.312], [4.534, 7.447, 24.312]]}, "structure_relaxed_by_DFT": {"cell_angstrom": [[7.965, 0.0, 0.0], [0.0, 7.965, 0.0], [0.0, 0.0, 29.812]], "elements": ["Ba", "Ba", "Ba", "Ba", "O", "O", "O", "O", "Ti", "Ti", "Ti", "Ti", "O", "O", "O", "O", "O", "O", "O", "O", "Ba", "Ba", "Ba", "Ba", "O", "O", "O", "O", "Ti", "Ti", "Ti", "Ti", "O", "O", "O", "O", "O", "O", "O", "O", "Ba", "Ba", "Ba", "Ba", "O", "O", "O", "O", "Ti", "Ti", "Ti", "Ti", "O", "O", "O", "O", "O", "O", "O", "O", "Rh", "Rh", "Rh", "Rh", "Rh", "Rh", "Rh", "Rh", "Rh", "Rh", "Rh", "Rh", "Rh", "Rh", "Rh", "Rh", "Rh", "Rh", "Rh", "Rh", "Rh", "Rh", "Rh", "Rh", "Rh", "Rh", "Rh", "Rh", "Rh", "Rh", "Rh", "Rh", "Rh", "Rh", "Rh", "Rh"], "positions_angstrom": [[-0.003, 7.969, 15.554], [-0.004, 3.973, 15.549], [3.965, 7.969, 15.544], [3.971, 3.979, 15.541], [1.998, 5.988, 15.43], [1.995, 2.004, 15.417], [5.948, 6.015, 16.298], [5.98, 1.998, 15.43], [1.964, 5.957, 13.615], [1.966, 1.97, 13.605], [5.958, 5.965, 13.343], [5.952, 1.968, 13.615], [7.916, 5.989, 13.622], [7.968, 2.003, 13.517], [4.053, 5.989, 13.616], [4.006, 2.003, 13.516], [1.995, 0.011, 13.515], [1.995, 4.013, 13.518], [5.983, -0.041, 13.615], [5.983, 4.062, 13.624], [0.034, 0.036, 11.497], [0.033, 3.944, 11.498], [3.941, 0.036, 11.498], [3.942, 3.944, 11.499], [1.991, 5.979, 11.469], [1.993, 1.996, 11.447], [5.973, 5.974, 11.53], [5.976, 1.995, 11.469], [1.991, 5.974, 9.522], [1.991, 1.991, 9.522], [5.974, 5.974, 9.522], [5.974, 1.991, 9.522], [0.0, 5.974, 9.522], [0.0, 1.991, 9.522], [3.982, 5.974, 9.522], [3.982, 1.991, 9.522], [1.991, 0.0, 9.522], [1.991, 3.982, 9.522], [5.974, 0.0, 9.522], [5.974, 3.982, 9.522], [0.009, 0.009, 7.445], [0.009, 3.991, 7.445], [3.992, 0.009, 7.445], [3.992, 3.991, 7.445], [1.979, 5.961, 7.501], [1.979, 1.978, 7.501], [5.961, 5.961, 7.501], [5.961, 1.978, 7.501], [2.067, 6.048, 5.63], [2.067, 2.065, 5.63], [6.05, 6.048, 5.63], [6.05, 2.065, 5.63], [7.863, 5.91, 5.5], [7.863, 1.928, 5.5], [3.881, 5.91, 5.5], [3.881, 1.928, 5.5], [1.928, 7.863, 5.5], [1.928, 3.88, 5.5], [5.911, 7.863, 5.5], [5.911, 3.88, 5.5], [8.54, 11.404, 18.687], [8.538, 8.776, 18.68], [8.538, 14.07, 18.65], [5.873, 11.406, 18.652], [5.872, 8.756, 18.635], [5.901, 14.04, 18.207], [11.169, 11.407, 18.681], [11.17, 8.775, 18.673], [11.188, 14.072, 18.637], [9.858, 12.755, 20.507], [9.856, 10.088, 20.527], [9.858, 7.426, 20.503], [7.181, 12.764, 20.466], [7.189, 10.086, 20.506], [7.18, 7.414, 20.462], [4.565, 12.764, 20.464], [4.554, 10.086, 20.503], [4.563, 7.417, 20.462], [8.527, 11.417, 22.404], [8.527, 8.762, 22.404], [8.527, 14.072, 22.404], [5.872, 11.417, 22.404], [5.872, 8.762, 22.404], [5.872, 14.072, 22.404], [11.182, 11.417, 22.404], [11.182, 8.762, 22.404], [11.182, 14.072, 22.404], [9.854, 12.745, 24.298], [9.854, 10.09, 24.298], [9.854, 7.435, 24.298], [7.2, 12.745, 24.298], [7.2, 10.09, 24.298], [7.2, 7.435, 24.298], [4.545, 12.745, 24.298], [4.545, 10.09, 24.298], [4.545, 7.435, 24.298]]}, "notes_on_the_results": {"warnings": ["This interface has reacted: the film has pulled 1 O out of place, breaking each one's shortest bond to the ceramic. So these works are not those of an intact interface.", "The ceramic's top, from which the height is taken, is at its highest O, and 0.87 Å above the bare face's. Of the atoms in its outer 1 Å, 1 of 4 O has risen by 0.87 Å and 4 of 4 Ba have risen by 0.15 to 0.16 Å. The rest have kept their heights within 0.1 Å."]}, "run_times": ["search of a film's placings with PET-MAD (96 atoms): 92 s on 16 vCPUs (AMD EPYC).", "r²SCAN+rVV10 relaxation of a slab, 5 runs (36 to 96 atoms): 28 to 316 s each on 16 vCPUs (AMD EPYC, Intel Xeon).", "r²SCAN+rVV10 levels of a slab (96 atoms): 84 s on 16 vCPUs (AMD EPYC)."]}